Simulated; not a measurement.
{"series": "The residual resistivity of Ta (bcc) with B between the sites", "what_changes": "their number", "about": "These values are gathered from the members' own records, and the series may have further members that aren't given here. A pair of members is compared in the methods that have both. The methods disagree on it if two put it in opposite orders, each by more than any stated margin, and it's otherwise too close to tell if one is within that margin. Signs are counted likewise. A percentage is null where the mean size is within the margin. Agreement between methods doesn't show that they're right.", "quantities": [{"quantity": "the residual resistivity, in µΩ·cm", "methods_and_checks": ["The Kubo–Greenwood formula on plane-wave DFT in VASP, with our own extrapolation from an added scattering rate η to none, in three random supercells of about 200 sites, with their atoms at rest after relaxations by a learned potential and then PBEsol. That potential alone chose the place between the sites. The cells' scatter leaves a value unsure by several per cent or more, in all the methods alike, so close members' order is unsure. We didn't calculate whether a crystal would hold so much disorder. We compared about 680 of our results with about 3 defects for each 100 sites, in PBEsol, with the dilute limit by another method and program, which they needn't match exactly. In hosts with ample carriers, about 530 defects with no spin gave a median of 0.99 times that limit, with four fifths between 0.78 and 1.22 times, and all between 0.3 and 2.5. Another 70 weak scatterers, whose limit is under 5 µΩ·cm, gave 0.8 to 2.3 times, and 34 that were run with spin 0.2 to 1.9. In semimetals and other hosts with few carriers, 46 gave 0.1 to 3.3 times. That leaves out the cases that we call unresolved and ten whose guests lay in another place, and no larger amount was compared. The functionals share these errors, so their spread is no bound on them. This method narrowly passed its lab check on crystals. r²SCAN (or PBEsol, for three with moments) was off by a factor of 1.32 on average, where our limit for passing is 1.35, against the measured residual resistivities of 21 crystals with 2 to 26% of vacancies or solutes. It gave 0.6 to 1.3 times the measured value, but 3.5 times for one nitride whose perfect crystal is unstable. It put in the right order all ten pairs that differ only in amount, and whose measured values differ by over 20%. None had interstitials or exchanged atoms, and none was of NiAl, TiN, Ru, Mo, Rh or Ir."], "members": [{"member": "3.0 for each 100 of all its sites", "r²SCAN": 17.4, "PBEsol": 17.0, "LDA": 17.0}, {"member": "6.0 for each 100 of all its sites", "r²SCAN": 34.5, "PBEsol": 32.7, "LDA": 32.3}, {"member": "12.0 for each 100 of all its sites", "r²SCAN": 65.2, "PBEsol": 61.0, "LDA": 59.3}], "agreement": {"margin": 2.0, "all methods": {"on_each_member's_sign": {"agree": 3, "disagree": 0}, "on_each_pair's_order": {"agree": 3, "disagree": 0}}, "PBEsol against r²SCAN": {"on_each_member's_sign": {"agree": 3, "disagree": 0}, "on_each_pair's_order": {"agree": 3, "disagree": 0}, "mean_difference": -2.13, "mean_absolute_difference_as_percent_of_the_mean_size": 5.5, "mean_absolute_difference_in_changes_between_members_as_percent_of_their_mean_size": 7.9}, "LDA against r²SCAN": {"on_each_member's_sign": {"agree": 3, "disagree": 0}, "on_each_pair's_order": {"agree": 3, "disagree": 0}, "mean_difference": -2.83, "mean_absolute_difference_as_percent_of_the_mean_size": 7.3, "mean_absolute_difference_in_changes_between_members_as_percent_of_their_mean_size": 11.5}}}]}